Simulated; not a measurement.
{"formula": "YTa2Co9", "space_group": "R-3m", "property": "orbital make-up of the electronic states", "method": {"name": "r²SCAN, with Löwdin's projections of the states", "program": "our DFT code", "known_error": "In our tests on 61 crystals, our DFT code and VASP agreed within 0.05 eV on a centre and 1 point on a share nine times in ten, but another choice of orbitals often changes a share by 10 to 60% of itself, and typically moves a centre by 0.1 eV, or by 0.3 for an early metal's d and 0.7 for a metal's p."}, "notes": ["Our DFT code projects the states on free atoms' orbitals, made orthogonal by Löwdin's method, and our own script averages over energy, so counts and shares are approximate.", "A shell's centre is the mean energy of the middle 80% of its filled states, over all its element's atoms, and its marks are the means around their 10% and 90% points. Its count includes its share of the bonds, so a formally empty shell has one too.", "Energies are from the Fermi level, and states are counted down to −12 eV, or −17 for Y 4d and Ta 5d. A shell may have gaps between its marks, so its centre is a mean and needn't be a level. Weight in a distant band can pull a mark far out, and the centre too.", "Densities of states are of both spins, and are converged to about 5%, except beside narrow peaks and in dips. Those at the Fermi level are averaged over about 0.1 eV, so beside a steep edge they take in its tail.", "The rest of the states lies in shells that aren't named, such as most elements' outer s, or in no orbital, as between the atoms. Most metals' empty p shells aren't projected on, so their neighbours' counts and shares take in part of that weight.", "The d shell of Y is wide enough to take in part of the neighbours' states, so its weight in the filled states and at the Fermi level can be too high.", "These states are calculated without spin–orbit coupling, which would split Ta 5d.", "The remaining notes are on the crystal's structure and ground state.", "r²SCAN puts the magnetic metals Cr, Fe and Co too low in energy beside many of their compounds, so one that has been made can seem unstable, most of all where that element is among its competing phases.", "r²SCAN can give a metal moments that are too large, or that the real one lacks, and can choose the wrong order."], "values": {"filled_shells": {"Y 4d": {"electrons_per_atom": 2.4, "centre_eV": -2.93, "lower_mark_eV": -5.4, "upper_mark_eV": -0.6}, "Ta 5d": {"electrons_per_atom": 4.1, "centre_eV": -2.51, "lower_mark_eV": -5.1, "upper_mark_eV": -0.3}, "Co 3d": {"electrons_per_atom": 7.7, "centre_eV": -2.78, "lower_mark_eV": -4.6, "upper_mark_eV": -0.9}}, "states_at_the_fermi_level_per_eV_per_atom": 1.1, "mean_states_per_eV_per_atom_in_ranges_from_the_fermi_level": {"−1.5 to 0 eV": 0.9, "−0.3 to 0 eV": 1.33, "0 to 0.3 eV": 1.13, "0 to 1.5 eV": 1.1}, "shares_at_the_fermi_level_percent": {"Co 3d": 73, "Ta 5d": 14, "Y 4d": 4, "the rest": 9}, "states_at_the_fermi_level_per_eV_per_atom_of_its_element": {"Y 4d": 0.54, "Ta 5d": 0.93, "Co 3d": 1.07}}, "structure": {"cell": {"a": 4.815, "c": 23.563}, "sites": [["Y", "3a", 0, 0, 0], ["Ta", "6c", 0, 0, 0.1448], ["Co", "3b", 0, 0, 0.5], ["Co", "6c", 0, 0, 0.333], ["Co", "18h", 0.1654, 0.8346, 0.248]], "relaxed_in": "r²SCAN", "starting_structure": "a calculated one from the Alexandria database"}, "ground_state": {"method": "r²SCAN", "program": "our DFT code", "energy_above_hull_meV_per_atom": 58, "magnetic_order": "ferromagnetic"}, "notes_on_the_results": {"notes": ["Within 1.5 eV of the Fermi level the density of states, per eV and atom and averaged over about 0.1 eV, is highest (1.44) at −0.20 eV. Within 1.5 eV of the Fermi level it is lowest (0.53) at −1.00 eV."]}, "run_times": {"this_property": ["Our DFT code, r²SCAN single point with density of states (12 atoms, 9×9×9 k-mesh, 16×16×16 k-mesh for the density of states, spin-polarised): 94 s on 16 vCPUs (AMD EPYC)."]}}